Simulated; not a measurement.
{"material": "A free film of hexagonal (P-3m1) La2O3 with (01-11) faces, 6 layers of cations thick, at -2% biaxial strain, bare", "series": ["A free film of hexagonal (P-3m1) La2O3 with (01-11) faces, 6 layers of cations thick, bare. What changes is the strain."], "method": "Plane-wave PAW DFT in VASP 6.6.1, with static nuclei and a 600 eV cutoff, on a neutral periodic film of La12O18 with 14 Å of vacuum and a dipole correction. It was cut from the crystal's r²SCAN+rVV10 structure (indexed on a cell of 3.927, 3.927 and 6.079 Å at 90.0°, 90.0° and 120.0°), with a face of 3.849 × 7.092 Å at 74.3°. Energies are on a 3×1 k-mesh that is shifted off Γ. Levels are on a 4×2 one with Γ, which can miss a band's edge, and so are HSE06's energies, as differences from r²SCAN+rVV10's. One-shot HSE06 is HSE06's energy and levels on r²SCAN+rVV10's orbitals, without self-consistency. There is no vibrational energy, substrate or electrode. The learned potential PET-MAD, with an electrostatic term of ours, relaxed 181 arrangements of a face on 1 cut between the layers of cations, with the inside held, and then 10 whole films. With its steps, r²SCAN+rVV10 relaxed 1 structure. No larger cell was searched, and no other phase unless the film fell into it. Every atom was free, with no symmetry. The other functionals' values are single points on that structure and on its crystal's. By our own marks, a film keeps its phase if at most a twentieth of its middle layers' bonds break, as few are new, and as vectors they lie within 0.35 Å of the crystal's on average. A bond that moves by over 1.2 Å counts as broken.", "known_errors": ["r²SCAN+rVV10's bare surface energies, as means over Wulff shapes, against 17 measured on oxides, nearly all by calorimetry on powders: 28% off on average (our mark is 25%), and 7 are too large in size; the changes between them are 79% off (mark 50%), and 37 of 49 go the right way. This missed our marks. The measurements disagree too: monoclinic ZrO2 has 3.45 J/m² by its heat of solution (Radha et al., 2009), and 1.93 by that of adsorbing water (Drazin and Castro, 2015).", "r²SCAN+rVV10's shifts of the outer atoms, against 18 from diffraction on TiO2, Al2O3, MgO and ZnO: 64% off on average (our mark is 40%), and 12 are too large in size; 16 of 18 have the right sign. This missed our marks.", "The crystals' ionisation energies in HSE06, one-shot or self-consistent, against 9 from photoemission on oxides and GaN: 7% off on average (our mark is 10%), and 3 are too large in size; the changes between them are 71% off (mark 50%), and 24 of 27 go the right way. This missed our marks.", "A search with twice the effort, from another seed, found a lower form, by over 0.02 J/m², in 0 of 40 bare films that keep their phase. The largest gain was 0.00 J/m², or 0% of their mean surface energy.", "The records give the forms so found, but a film with no such start may have missed as much.", "In PBEsol, Quantum ESPRESSO's energies for each area differ from VASP's by 1.1% on average, in 82 of our bare films.", "On average over the 28 of our bare La2O3 films that had both, one-shot HSE06 differs from self-consistent HSE06 by 0.1% in the energy for each area, +0.13 eV (+2.4%) in the ionisation energy and +0.15 eV (+3.5%) in the gap."], "thickness_at_the_crystal's_density_nm": 1.83, "r²SCAN+rVV10_phase": "Of the 48 bonds that its middle has as cut, it has broken 0, and it has made 0 new. As vectors they lie 0.11 Å from the crystal's. The coordination there is 5.9. So it keeps its phase.", "energies": {"about": "The film's energy over that of its crystal under the same strain, for the area of its two faces, so it's their mean.", "surface_energy_J_per_m2": {"r²SCAN+rVV10": 0.905, "r²SCAN": 0.72, "PBEsol": 0.689, "LDA": 0.826, "one-shot HSE06": 0.639, "HSE06": 0.641, "spread_as_percent_of_the_main_value": 29}, "the_compound's_usual_phase": "hexagonal (P-3m1)", "the_film's_energy_over_that_phase's_crystal_meV_per_cation": {"r²SCAN+rVV10": 260.5, "r²SCAN": 214.1, "PBEsol": 192.9, "LDA": 219.8, "one-shot HSE06": 189.0, "HSE06": 189.3}, "its_own_crystal's_part_of_that_meV_per_cation": {"r²SCAN+rVV10": 13.2, "r²SCAN": 17.4, "PBEsol": 4.5, "LDA": -5.9, "one-shot HSE06": 14.3, "HSE06": 14.2}}, "r²SCAN+rVV10_stress": {"about": "The film's stress beyond its crystal's, as the mean of its two faces. It's positive where a face would shrink, and x is along the cell's first axis.", "surface_stress_N_per_m": {"xx": 1.84, "yy": 1.19, "xy": -0.01}, "the_crystal's_own_GPa": {"xx": -2.41, "yy": -2.99, "xy": 0.07}}, "levels_eV": {"the_top's_vacuum_over_the_bottom's": {"r²SCAN+rVV10": 0.0, "r²SCAN": 0.0, "PBEsol": 0.0, "LDA": 0.0, "HSE06": 0.0}, "about_the_edges": "Against the vacuum beside each face. The film's own edges are its last filled and first empty levels, wherever in the film they lie. The crystal's edges are those of the bulk, placed by the mean potential at the middle layers' cations, so they leave out surface states and confinement.", "the_film's_own_edges": {"r²SCAN+rVV10": {"top": {"ionisation_energy": 5.19, "electron_affinity": 1.25}, "bottom": {"ionisation_energy": 5.19, "electron_affinity": 1.25}, "gap": 3.94}, "one-shot HSE06": {"top": {"ionisation_energy": 5.9, "electron_affinity": 1.06}, "bottom": {"ionisation_energy": 5.89, "electron_affinity": 1.06}, "gap": 4.84}, "HSE06": {"top": {"ionisation_energy": 5.79, "electron_affinity": 1.03}, "bottom": {"ionisation_energy": 5.79, "electron_affinity": 1.03}, "gap": 4.76}}, "the_crystal's_edges": {"r²SCAN+rVV10": {"top": {"ionisation_energy": 5.4, "electron_affinity": 1.23}, "bottom": {"ionisation_energy": 5.39, "electron_affinity": 1.23}, "gap": 4.16}, "one-shot HSE06": {"top": {"ionisation_energy": 6.1, "electron_affinity": 0.71}, "bottom": {"ionisation_energy": 6.1, "electron_affinity": 0.71}, "gap": 5.39}, "HSE06": {"top": {"ionisation_energy": 6.01, "electron_affinity": 0.73}, "bottom": {"ionisation_energy": 6.0, "electron_affinity": 0.72}, "gap": 5.28}}}, "r²SCAN+rVV10_structure": {"about": "Coordinations are Hoppe's effective ones, with their weighted bond lengths. An anion's charge is Bader's, with its hydrogens'. A face's anions are those down to 1.2 Å under its outer layer of cations.", "space_group_within_0.05_A": "C2/m", "its_cut_leaves_two_like_faces": true, "the_crystal": {"coordination": 6.0, "bond_A": 2.44, "bader_charge_e": 2.07, "anions": ["2 O on 4 cations at 2.37 Å, -1.36 e", "1 O on 6 cations at 2.70 Å, -1.43 e"]}, "layers_of_cations_from_the_top": {"coordination": [5.2, 6.0, 5.9, 5.9, 6.0, 5.2], "bond_A": [2.408, 2.44, 2.439, 2.439, 2.44, 2.408], "bader_charge_e": [2.07, 2.08, 2.07, 2.07, 2.08, 2.07]}, "spacings_between_them_A": [2.992, 3.092, 3.026, 3.092, 2.992], "their_changes_from_the_crystal's_percent": [-1.8, 1.4, -0.7, 1.4, -1.8], "each_face's_anions_and_any_foreign_ones_inside": {"top": ["1 O on 3 cations at 2.33 Å, -1.36 e", "1 O on 4 cations at 2.34 Å, -1.34 e", "1 O on 5 cations at 2.66 Å, -1.44 e"], "bottom": ["1 O on 3 cations at 2.33 Å, -1.36 e", "1 O on 4 cations at 2.34 Å, -1.34 e", "1 O on 5 cations at 2.66 Å, -1.44 e"]}, "cell_A": [[3.849, 0.0, 0.0], [1.924, 6.826, 0.0], [0.0, 0.0, 31.0]], "fractional_positions": {"O": "0.5618 0.8784 0.7747; 0.7860 0.4295 0.7405; 0.9962 0.0094 0.7142; 0.1813 0.6396 0.6787; 0.4010 0.2001 0.6537; 0.6116 0.7787 0.6152; 0.8144 0.3736 0.5821; 0.0248 0.9528 0.5454; 0.2425 0.5168 0.5190; 0.4279 0.1467 0.4810; 0.6457 0.7107 0.4546; 0.8561 0.2899 0.4179; 0.0587 0.8850 0.3848; 0.2695 0.4635 0.3463; 0.4890 0.0240 0.3213; 0.6743 0.6541 0.2858; 0.8844 0.2341 0.2595; 0.1087 0.7851 0.2253", "La": "0.1452 0.7119 0.7533; 0.4137 0.1746 0.7368; 0.7668 0.4686 0.6566; 0.0293 0.9433 0.6405; 0.3957 0.2111 0.5558; 0.6576 0.6866 0.5418; 0.0128 0.9769 0.4582; 0.2748 0.4524 0.4442; 0.6411 0.7203 0.3595; 0.9036 0.1950 0.3434; 0.2568 0.4889 0.2632; 0.5252 0.9517 0.2467"}}, "run_times": ["a crystal's r²SCAN+rVV10 relaxation in VASP, with steps from PET-MAD, 2 runs (5 atoms): 366 to 461 s each on 8 vCPUs (AMD EPYC).", "a search of the faces with the learned potential PET-MAD, 2 runs (30 atoms): 113 to 143 s each on 16 vCPUs (AMD EPYC).", "a film's r²SCAN+rVV10 relaxation in VASP, with steps from PET-MAD (30 atoms): 1,583 s on 16 vCPUs (AMD EPYC).", "a film's single points in VASP, in r²SCAN+rVV10, r²SCAN, PBEsol and the LDA, with Bader's charges by critic2 (30 atoms): 674 s on 16 vCPUs (AMD EPYC).", "a film's one-shot HSE06 single point in VASP, after one in r²SCAN+rVV10 (30 atoms): 744 s on 16 vCPUs (Intel Xeon).", "a film's HSE06 single point in VASP, after one in r²SCAN+rVV10 (30 atoms): 5,327 s on 32 vCPUs (AMD EPYC).", "a crystal's single points in VASP, in r²SCAN+rVV10, r²SCAN, PBEsol and the LDA, with Bader's charges by critic2, 3 runs (5 atoms): 144 to 186 s each on 8 vCPUs (AMD EPYC).", "a crystal's one-shot HSE06 single point in VASP, after one in r²SCAN+rVV10, 3 runs (5 atoms): 117 to 155 s each on 8 vCPUs (AMD EPYC, Intel Xeon).", "a crystal's HSE06 single point in VASP, after one in r²SCAN+rVV10, 3 runs (5 atoms): 1,231 to 1,448 s each on 16 vCPUs (AMD EPYC)."]}